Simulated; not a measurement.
{"formula": "CsLi2OsCl8", "space_group": "P-1", "property": "relaxed structure and formation energy", "method": {"name": "r²SCAN+rVV10", "program": "dft"}, "notes": ["The values with spin–orbit coupling rest on a further run, with no atom moved and the spins started along c. All the others leave it out.", "The hull is built from a list of measured and predicted phases of these elements, in the same method. Most of those were relaxed by a learned potential and then loosely by DFT, which in a few left the potential's cell as it was.", "In our tests the cohesive energies of 22 transition metals missed by 0.4 eV per atom on average, and a compound carries its elements' errors in proportion.", "A label such as Cl1 counts that element's sites, in the structure's order.", "The formation energy is relative to bcc Cs, bcc Li, hcp Os and Cl₂ molecules.", "Our list of phases has no other structure of this formula, so none was compared.", "Its gap is called direct or indirect in the zone of the magnetic cell, which is twice as large as the crystal's primitive cell and folds its bands.", "Without a U, the gap in r²SCAN+rVV10 of a compound with moments on an open d shell can be several times too narrow.", "With spin–orbit coupling a gap in r²SCAN+rVV10 is usually too narrow, so it needn't be nearer the real one than the gap without.", "The magnetic orders were compared without spin–orbit coupling, which is strong on Os, and can change which is lowest.", "r²SCAN+rVV10 can choose the wrong magnetic order, or give one to a crystal that really has none."], "values": {"formation_energy_eV_per_atom": -1.426, "energy_above_hull_meV_per_atom": 81, "cohesive_energy_eV_per_atom": 3.35, "band_gap_eV": 0.9, "gap_is_direct": true, "least_direct_gap_eV": 0.9, "density_g_per_cm3": 3.39, "volume_Å3_per_atom": 25.35, "magnetic_order": "antiferromagnetic", "kind_of_order_is_decided_in_this_method": true, "net_moment_μB_per_formula_unit": 0.0, "formation_energy_with_spin_orbit_eV_per_atom": -1.427, "band_gap_with_spin_orbit_eV": 0.75, "dimensions_of_bonding": 3, "is_polar": false, "nearest_neighbours_Å": {"Li–Cl": 2.25, "Os–Cl": 2.28, "Cs–Cl": 3.55}, "neighbours": {"Cs": "12 Cl at 3.55 to 3.81 Å [CsCl₁₂ cuboctahedron]", "Li": "4 Cl at 2.25 to 2.48 Å [LiCl₄, with angles of 102 to 124°]", "Os": "6 Cl (2 at 2.28, 2 at 2.32 and 2 at 2.33 Å) [OsCl₆ octahedron]", "Cl1": "1 Os at 2.33 Å, 1 Li at 2.48 Å and 2 Cs at 3.58 and 3.81 Å", "Cl2": "1 Os at 2.28 Å and 1 Cs at 3.66 Å", "Cl3": "1 Os at 2.32 Å, 1 Li at 2.44 Å and 1 Cs at 3.66 Å", "Cl4": "2 Li at 2.25 and 2.29 Å (77° apart) and 2 Cs at 3.55 and 3.58 Å"}, "shortest_distances_of_other_pairs_Å": {"Li–Li": 2.82}, "lowest_mixture_of_other_formulas": [{"formula": "CsOsCl6", "space_group": "C2/c", "share_of_atoms": 0.667, "formation_energy_eV_per_atom": -1.198, "structure_is_from": "OQMD"}, {"formula": "LiCl", "space_group": "Fm-3m", "share_of_atoms": 0.333, "formation_energy_eV_per_atom": -2.126, "structure_is_from": "the Materials Project"}], "energy_above_that_mixture_meV_per_atom": 81}, "structure": {"cell": {"a": 6.18, "b": 6.476, "c": 7.909, "alpha": 75.5, "beta": 85.01, "gamma": 84.12}, "sites": [["Cs", "1a", 0, 0, 0], ["Li", "2i", 0.4679, 0.4731, 0.8326], ["Os", "1g", 0, 0.5, 0.5], ["Cl", "2i", 0.0771, 0.5415, 0.7717], ["Cl", "2i", 0.2105, 0.1825, 0.5447], ["Cl", "2i", 0.2978, 0.6868, 0.3728], ["Cl", "2i", 0.4685, 0.2237, 0.0958]], "relaxed_in": "r²SCAN+rVV10", "before_relaxation": {"source": "a calculated one from the Alexandria database", "space_group": "P-1", "cell": {"a": 6.234, "b": 7.015, "c": 8.444, "alpha": 75.58, "beta": 84.99, "gamma": 85.49}, "sites": [["Cs", "1a", 0, 0, 0], ["Li", "2i", 0.4857, 0.4901, 0.8307], ["Os", "1g", 0, 0.5, 0.5], ["Cl", "2i", 0.0973, 0.5326, 0.7534], ["Cl", "2i", 0.199, 0.205, 0.5325], ["Cl", "2i", 0.2981, 0.6702, 0.3676], ["Cl", "2i", 0.4769, 0.239, 0.0686]]}}, "notes_on_the_results": {"notes": ["DFT reaches this structure both by itself and after a learned potential has taken the relaxation's first steps. No distortion of lower symmetry was looked for, except any that an order of spins or orbitals brings, so the crystal may be unstable against one.", "Through its 4 Cl, Li shares an edge with 1 Li, and corners with 2 Os. Through its 6 Cl, Os shares corners with 4 Li. That count leaves out Cs."], "on_the_method": {"known_error": "On compounds with a large volume per atom in our tests, it missed measured formation enthalpies by 0.06 eV per atom and volumes by 1.7% on average. Its competing phases and elements may have used any of our builds. Put on one zero, their energies agreed within 0.13 meV per atom in nine of ten, but about one magnetic run in fifty ended in another state."}}, "run_times": {"relaxation_and_ground_state": ["The learned potential PET-MAD, first guess at the structure, which DFT may not use (12 atoms): 16 s on 4 vCPUs (AMD EPYC).", "r²SCAN+rVV10 single point, 26 runs: from 4 s (12 atoms, 72 k-points, light settings) to 36 s (12 atoms, 96 k-points, spin-polarised, light settings) on 16 vCPUs, summing to 4.3 min.", "r²SCAN+rVV10 relaxation, 3 runs (12 atoms, spin-polarised): from 10 s (32 k-points, 6 steps) to 27 s (36 k-points, 2 steps) on 16 vCPUs, summing to 51 s.", "r²SCAN+rVV10 single point with band energies, 3 runs (24 atoms, spin-polarised): from 10 s (24 k-points, bands at 13 k-points) to 47 s (72 k-points, bands at 22 k-points) on 16 vCPUs, summing to 86 s.", "r²SCAN+rVV10+SOC single point with band energies, 2 runs (24 atoms, 24 k-points): 28 s (bands at 13 k-points) and 28 s (with a search for the band edges over many further k-points) on 16 vCPUs (AMD EPYC).", "Together these used 2.0 vCPU-hours."]}}